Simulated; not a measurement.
{"formula": "La2Au6In", "space_group": "P-3m1", "property": "electric field gradients and quadrupole couplings", "method": {"name": "r²SCAN", "program": "dft", "known_error": "These runs use's own PAW data, which differ from the ground state's."}, "notes": ["The gradients are for atoms at rest. Vzz is the tensor's principal value of largest size. A coupling is the size of eQVzz/h, for the isotope's tabulated quadrupole moment Q (Stone, IAEA, INDC(NDS)-0833, 2021).", "Spin–orbit coupling is left out, which can move the gradients at and beside Au and In. In our tests it moved some heavy elements' by next to nothing, and Bi's in Bi₂Se₃ by over half."], "caution": "Some of these results are doubtful; see the notes after them.", "values": {"sites": {"La": {"Vzz_1e21_V_per_m2": -5.28, "asymmetry": 0.0, "isotope": "139La", "quadrupole_coupling_size_MHz": 26.3, "highest_NQR_line_MHz": 5.63}, "Au": {"Vzz_1e21_V_per_m2": -7.88, "asymmetry": 0.1, "Vzz_axis": "at 32° to its shortest bond (to In)", "isotope": "197Au", "quadrupole_coupling_size_MHz": 104, "highest_NQR_line_MHz": 52.2}, "In": {"Vzz_1e21_V_per_m2": 4.07, "asymmetry": 0.0, "isotope": "115In", "quadrupole_coupling_size_MHz": 76.0, "highest_NQR_line_MHz": 12.7}}}, "structure": {"cell": {"a": 6.467, "c": 5.629}, "sites": [["La", "2d", "1/3", "2/3", 0.1689], ["Au", "6i", 0.186, 0.814, 0.6756], ["In", "1a", 0, 0, 0]], "relaxed_in": "r²SCAN", "starting_structure": "a calculated one from the Alexandria database"}, "ground_state": {"method": "r²SCAN", "program": "dft", "energy_above_hull_meV_per_atom": 42, "magnetic_order": "none"}, "notes_on_the_results": {"notes": ["Among the atoms of Au, Vzz lies along 3 different directions.", "By Löwdin's projections in the DFT code, Au's d orbitals hold 9.68 electrons, and dxy + dx²−y² − (dxz + dyz)/2 − dz² is −0.01, with z along the axis of Vzz. These counts move charge from anions to cations, so they compare only between sites with like neighbours, and to about 0.03 electron. A positive imbalance makes Vzz more positive, but uneven p orbitals, which aren't counted, often outweigh it.", "The gradient at Au is less sure than the known error says. Those of linear gold(I) were 11 to 38% too small, and those of square-planar gold(III) up to 1.9 mm/s off, most of all where the measured one is near zero.", "At La and In, a coarser mesh of k-points may change the gradient by up to a quarter, or by 0.04 × 10²¹ V/m² where it is small."]}, "run_times": {"this_property": ["r²SCAN single point with electric field gradients (9 atoms, 2,535 k-points): 93 s on 4 vCPUs (Intel Xeon).", "r²SCAN single point with electric field gradients on a coarser k-mesh as a check (9 atoms, 1,125 k-points): 28 s on 4 vCPUs (Intel Xeon).", "r²SCAN single point (9 atoms, 576 k-points): 35 s on 4 vCPUs (AMD EPYC).", "Together these used 10 vCPU-minutes."]}}